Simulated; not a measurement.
{"formula": "TmFe6Ge6", "space_group": "Immm", "property": "relaxed structure and formation energy", "method": {"name": "r²SCAN", "program": "our DFT code", "known_error": "On magnetic metals in our tests, it missed measured formation enthalpies by 0.08 eV per atom and volumes by 2% on average. Its competing phases and elements may have used any of our builds. Put on one zero, their energies agreed within 0.13 meV per atom in nine of ten, but about one magnetic run in fifty ended in another state."}, "notes": ["A learned potential took the relaxation's first steps, and DFT finished it. No distortion of lower symmetry was looked for, except any that an order of spins or orbitals brings, so the crystal may be unstable against one.", "The hull is built from a list of measured and predicted phases of these elements, in the same method. Most of those were relaxed by a learned potential and then loosely by DFT, which in a few left the potential's cell as it was.", "The states at the Fermi level are averaged over about 0.1 eV.", "A label such as Tm1 counts that element's sites, in the structure's order.", "Tm is calculated as trivalent, with its 4f electrons held in the core, so their moment and levels are left out. Its PAW file is pslibrary's, regenerated with an added f projector that was set by agreement with VASP.", "Holding 4f in the core leaves false steps in formation energy from one lanthanide to the next. The energy above the hull mostly cancels these steps. r²SCAN puts the magnetic metals Cr, Fe and Co too low in energy beside many of their compounds, so one that has been made can seem unstable, most of all where that element is among its competing phases. In our tests, the formation energies of CoSb, Co₂P, Zr₂Co, HfCo₂, FeGe, FeSi and Cr₃Si lay about 0.1 to 0.2 eV per atom above measured ones, but those of Pt's alloys with Cr or Fe (CrPt₃, FePt, FePt₃ and Fe₃Pt) lay about as far below. A frozen 4f shell overstates the lanthanides' contraction.", "r²SCAN can give a metal moments that are too large, or that the real one lacks, and can choose the wrong order."], "values": {"formation_energy_eV_per_atom": -0.218, "energy_above_hull_meV_per_atom": 0, "band_gap_eV": 0.0, "states_at_fermi_level_per_eV_per_atom": 0.36, "unenhanced_sommerfeld_coefficient_mJ_per_K2_per_mol_of_atoms": 0.85, "density_g_per_cm3": 8.5, "volume_Å3_per_atom": 14.12, "magnetic_order_without_4f_moments": "antiferromagnetic", "kind_of_order_is_decided_in_this_method": true, "net_moment_without_4f_moments_μB_per_formula_unit": 0.0, "dimensions_of_bonding": 3, "is_polar": false, "nearest_neighbours_Å": {"Fe–Ge": 2.48, "Ge–Ge": 2.52, "Tm–Ge": 2.81}, "neighbours": {"Tm1 and Tm2": "8 Ge at 2.81 to 2.98 Å and 12 Fe at 3.23 to 3.29 Å", "Fe1, Fe2, Fe3 and Fe4": "6 Ge at 2.48 to 2.67 Å, 4 Fe at 2.55 Å and 2 Tm at 3.23 to 3.29 Å", "Ge1 and Ge8": "1 Ge at 2.52 to 2.53 Å, 6 Fe at 2.66 to 2.67 Å and 1 Tm at 2.81 Å", "Ge2 and Ge5": "6 Fe at 2.50 to 2.52 Å, 3 Ge at 2.95 to 2.97 Å and 3 Tm at 2.95 to 2.98 Å", "Ge3": "6 Fe (4 at 2.51 and 2 at 2.53 Å), 2 Tm at 2.93 Å and 3 Ge (1 at 2.95 and 2 at 2.96 Å)", "Ge4 and Ge7": "6 Fe at 2.51 to 2.53 Å and 3 Ge at 2.92 to 2.93 Å", "Ge6": "6 Fe (2 at 2.48 and 4 at 2.53 Å), 3 Ge (1 at 2.92 and 2 at 2.96 Å) and 1 Tm at 2.94 Å"}, "lowest_mixture_of_other_formulas": [{"formula": "Fe3Ge", "space_group": "Pm-3m", "share_of_atoms": 0.41, "formation_energy_eV_per_atom": -0.075, "structure_is_from": "the Materials Project"}, {"formula": "TmFe2Ge2", "space_group": "I4/mmm", "share_of_atoms": 0.385, "formation_energy_eV_per_atom": -0.461, "structure_is_from": "the Materials Project"}, {"formula": "Ge", "share_of_atoms": 0.205}], "energy_above_that_mixture_meV_per_atom": -10}, "structure": {"cell": {"a": 5.105, "b": 8.148, "c": 26.473}, "sites": [["Tm", "2a", 0, 0, 0], ["Tm", "4j", 0.5, 0, 0.1686], ["Fe", "4h", 0, 0.2511, 0.5], ["Fe", "8k", 0.25, 0.25, 0.25], ["Fe", "8l", 0, 0.2503, 0.1667], ["Fe", "16o", 0.25, 0.2494, 0.0834], ["Ge", "4g", 0, 0.3448, 0], ["Ge", "4i", 0, 0, 0.1119], ["Ge", "4i", 0, 0, 0.2231], ["Ge", "4i", 0, 0, 0.4447], ["Ge", "4j", 0.5, 0, 0.0561], ["Ge", "4j", 0.5, 0, 0.2798], ["Ge", "4j", 0.5, 0, 0.3902], ["Ge", "8l", 0, 0.1546, 0.3337]], "relaxed_in": "r²SCAN", "before_relaxation": {"source": "a calculated one from the Materials Project", "space_group": "Immm", "cell": {"a": 5.132, "b": 8.108, "c": 26.547}, "sites": [["Tm", "2a", 0, 0, 0], ["Tm", "4j", 0.5, 0, 0.1678], ["Fe", "4h", 0, 0.2502, 0.5], ["Fe", "8k", 0.25, 0.25, 0.25], ["Fe", "8l", 0, 0.2499, 0.1665], ["Fe", "16o", 0.2499, 0.2498, 0.0833], ["Ge", "4g", 0, 0.3457, 0], ["Ge", "4i", 0, 0, 0.1122], ["Ge", "4i", 0, 0, 0.2232], ["Ge", "4i", 0, 0, 0.4447], ["Ge", "4j", 0.5, 0, 0.0554], ["Ge", "4j", 0.5, 0, 0.2796], ["Ge", "4j", 0.5, 0, 0.3895], ["Ge", "8l", 0, 0.1535, 0.3336]]}}, "notes_on_the_results": {"notes": ["The formation energy is relative to hcp Tm (taken without spin, though weak 5d moments would lower that metal by about 25 meV per atom in r²SCAN with 4f frozen), ferromagnetic bcc Fe and diamond Ge.", "Another structure of this formula, one built by analogy with a form of ErFe₆Ge₆, in space group P6/mmm, is level with the crystal, and has nearly the same volume.", "The relaxed crystal is itself among the listed phases, one from the Materials Project, and the Materials Project or the COD lists a sample in its space group."]}, "run_times": {"relaxation_and_ground_state": ["The learned potential PET-OMat, first guess at the structure, which DFT may not use (39 atoms): 8 s on 4 vCPUs (AMD EPYC).", "Our DFT code, r²SCAN single point, 28 runs: from 20 s (39 atoms, 24 k-points, spin-polarised) to 5.4 min (78 atoms, 100 k-points, spin-polarised) on 16 vCPUs, summing to 51 min.", "Our DFT code, r²SCAN relaxation, 4 runs (spin-polarised): from 1.7 min (39 atoms, 80 k-points, 5 steps) to 4.6 min (78 atoms, 36 k-points, 5 steps) on 16 vCPUs (Intel Xeon), summing to 14 min.", "Our DFT code, r²SCAN single point with band energies (78 atoms, 100 k-points, bands at 65 k-points, spin-polarised): 15 min on 16 vCPUs (Intel Xeon).", "Together these used 21 vCPU-hours."]}}